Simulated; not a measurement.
{"molecule": "LaCp2(SiH3)", "what": "The cross section and rate for the ionisation of bis(cyclopentadienyl)(silyl)lanthanum by electrons, with its polarisability, in the gas", "formula": "C10H13LaSi", "ligands": {"Cp": "cyclopentadienyl", "SiH3": "silyl"}, "about": "Each species is calculated as one molecule in vacuum, in its lowest form found. Molecules are chosen to fill series, and some have never been made.", "series": ["The ions of MCp2(SiH3), in the gas", "The ions of LaCp2X, in the gas", "The ions of LaCp₃₋ₙ(SiH3)ₙ, in the gas"], "method": {"structure": "The lowest form found of the neutral, a singlet, from starts that the learned potential OrbMol-v2 proposed. It was relaxed in ωB97X-D3(BJ), in PySCF.", "cross_section": "The binary-encounter-Bethe (BEB) model of Kim and Rudd (Phys. Rev. A 50, 3954), a formula with no fitted constant, on the binding and kinetic energies of Hartree–Fock orbitals from PySCF 2.15.1. Those are in def2-TZVP. The level with the largest share (97%) of the orbital that ωB97X-D3(BJ)'s ion lacks is moved to ωB97M-V's vertical ionisation energy, as is any that lies above that, and the others keep Hartree–Fock's energies, which are often too deep. The rates depend strongly on those levels, so they're rougher than the peak. It's the total over all the ions that a collision gives, but leaves out excitation followed by autoionisation. Orbitals of like energies are listed together. Atoms beyond Ne have that basis uncontracted, and SBKJC core potentials, after Huo and Kim (Chem. Phys. Lett. 319, 576). Ionisation from those cores is left out.", "on_G₀W₀'s_levels": "The same sum, on ωB97X-D3(BJ)'s orbitals in that basis, with their binding energies from PySCF's G₀W₀ (density-fitted, by analytic continuation), and with no level moved. Each estimates a band of the photoelectron spectrum, without spin–orbit coupling, though beyond about 20 eV a real band often breaks up into satellites. Levels that DFT puts deeper than 40 eV only keep DFT's energies, and are marked so. A level's make-up is Löwdin's, in the free atoms' orbitals.", "dipole_and_polarisability": "ωB97M-V without its VV10 term, in PySCF, with all electrons in x2c-TZVPPall and diffuse functions. The polarisability is the electronic part alone, from the dipole in small static fields."}, "checks_against_measurements": ["On 1 measured peak cross section of a transition metal's compound, BEB on Hartree–Fock's levels is off by 0.30 Å² (2.0%), but that is too few to judge. BEB on G₀W₀'s levels is off by 9.7%.", "The rates, and the cross sections away from the peak, aren't checked.", "On 23 measured first photoelectron bands of transition metals' compounds (mostly closed shells), G₀W₀ is off by a mean of 0.25 eV (2.6%) and at most 0.7 eV, which passes the limit of 5% that was set beforehand. Their deeper levels aren't checked.", "On 16 measured polarisabilities (of hydrides, halides, three metallocenes and OsO4), ωB97M-V is off by a mean of 0.31 Å³ (3.6%), which passes the limit of 6% that was set beforehand, as do its trends. It had no case like this one, so this counts as unchecked."], "vertical_ionisation_energy_eV": {"ωB97M-V": 7.38, "PBE0-D3(BJ)": 7.2, "r²SCAN-D4": 7.14, "B2GP-PLYP-D3(BJ)": 7.23}, "Hartree–Fock_orbitals_[binding_eV,kinetic_eV,electrons]": [[7.7, 14.2, 2, "moved to the ionisation energy"], [8.7, 28.5, 4], [9.2, 27.3, 4], [11.5, 14.2, 4], [13.6, 27.4, 2], [14.4, 36.5, 8], [14.5, 25.1, 2], [15.1, 34.1, 8], [17.7, 9.4, 2], [19.3, 25.6, 4], [20.2, 35.4, 8], [26.0, 40.0, 8], [27.1, 28.1, 2], [27.8, 26.1, 4], [32.2, 35.8, 4], [48.2, 16.9, 2], [305.7, 435.9, 20]], "BEB_cross_section_Å²": {"8 eV": 0.268, "10 eV": 1.94, "12 eV": 4.31, "15 eV": 8.07, "20 eV": 14.8, "30 eV": 24.0, "50 eV": 31.1, "70 eV": 32.1, "100 eV": 30.6, "200 eV": 23.6, "500 eV": 13.6, "1000 eV": 8.16}, "its_peak": {"eV": 67, "Å²": 32.1}, "BEB_rate_coefficient_for_Maxwellian_electrons_m³_per_s": {"kT = 2 eV": {"value": 2.3e-15, "with_the_methods'_highest_and_lowest_ionisation_energies": [2.3e-15, 2.5e-15]}, "kT = 3 eV": {"value": 1.3e-14, "with_the_methods'_highest_and_lowest_ionisation_energies": [1.3e-14, 1.3e-14]}, "kT = 5 eV": {"value": 6.2e-14, "with_the_methods'_highest_and_lowest_ionisation_energies": [6.2e-14, 6.4e-14]}, "kT = 10 eV": {"value": 2.6e-13, "with_the_methods'_highest_and_lowest_ionisation_energies": [2.6e-13, 2.7e-13]}}, "on_G₀W₀'s_levels": {"G₀W₀_levels_[binding_eV,kinetic_eV,electrons,make-up]": [[7.4, 14.4, 2, "56% Si 3p"], [8.6, 30.2, 4, "90% C 2p"], [9.0, 28.8, 4, "84% C 2p"], [10.8, 14.4, 4, "56% H 1s, 38% Si 3p"], [12.3, 28.9, 2, "87% C 2p"], [13.1, 37.0, 8, "78% C 2p"], [13.3, 27.2, 2, "83% C 2p"], [13.6, 34.6, 8, "71% C 2p, 25% H 1s"], [15.9, 9.8, 2, "47% Si 3s, 43% H 1s"], [17.4, 25.9, 4, "56% C 2p, 30% H 1s"], [17.9, 36.1, 8, "48% C 2p, 25% C 2s"], [22.3, 41.8, 8, "53% C 2s, 28% C 2p"], [24.1, 30.9, 2, "71% La 5p"], [25.0, 25.3, 4, "86% La 5p"], [27.0, 35.9, 2, "55% C 2s, 22% C 2p"], [27.4, 31.9, 2, "49% C 2s, 24% C 2p"], [43.6, 17.2, 2, "94% La 5s", "DFT's"], [279.7, 435.4, 20, "99% C 1s", "DFT's"]], "BEB_cross_section_Å²": {"8 eV": 0.232, "10 eV": 2.02, "12 eV": 4.63, "15 eV": 9.42, "20 eV": 17.2, "30 eV": 27.7, "50 eV": 35.2, "70 eV": 36.1, "100 eV": 34.2, "200 eV": 26.2, "500 eV": 15.0, "1000 eV": 8.97}, "its_peak": {"eV": 65, "Å²": 36.1}, "BEB_rate_coefficient_for_Maxwellian_electrons_m³_per_s": {"kT = 2 eV": 2.4e-15, "kT = 3 eV": 1.4e-14, "kT = 5 eV": 7e-14, "kT = 10 eV": 3e-13}, "agreement": "Its first level, at 7.45 eV, is 1% above ωB97M-V's vertical ionisation energy. Its peak is 13% above that on Hartree–Fock's levels, and its rate at kT = 3 eV is 11% above theirs."}, "in_ωB97M-V": {"dipole_moment_D": 6.06, "mean_polarisability_Å³": 27.8}, "atoms_in_ωB97X-D3(BJ)_Å": "La 0.000 0.000 0.000; C 0.821 1.246 -2.352; C 0.876 -0.144 -2.625; C 1.910 -0.702 -1.830; C 2.503 0.344 -1.077; C 1.830 1.549 -1.398; H 0.146 1.963 -2.825; H 0.248 -0.685 -3.333; H 2.211 -1.751 -1.823; H 3.344 0.242 -0.389; H 2.071 2.541 -1.009; C 1.139 -1.902 1.598; C 1.363 -0.681 2.287; C 0.112 -0.221 2.773; C -0.881 -1.155 2.381; C -0.247 -2.197 1.661; H 1.905 -2.522 1.128; H 2.330 -0.200 2.444; H -0.050 0.676 3.377; H -1.947 -1.100 2.611; H -0.738 -3.076 1.243; Si -1.927 -1.799 -1.389; H -3.096 -2.357 -0.621; H -1.161 -3.040 -1.777; H -2.541 -1.368 -2.695", "run_times": ["ωB97X-D3(BJ) relaxations of a neutral species, with its vibrations, and its single points in four functionals and with spin–orbit coupling, and its ions at that structure, its Hartree–Fock orbitals and its dipole in small fields, in PySCF (25 atoms): 1,812 s on 16 vCPUs (AMD EPYC).", "ωB97X-D3(BJ) single points of a neutral and its cation, with the neutral's Hartree–Fock orbitals and G0W0 levels, in PySCF (25 atoms): 629 s on 16 vCPUs (AMD EPYC)."]}